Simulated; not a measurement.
{"formula": "Sr(OH)2", "space_group": "Pnma", "property": "point defect", "of": {"defect": "La on Sr's site"}, "method": {"name": "HSE06 supercell at one k-point, with the atoms held where r²SCAN left them after a search in PBEsol, and corrected for its size", "program": "VASP 6.6.1, with our DFT code for the band gap and the permittivities, and pydefect 0.10.1 for the correction"}, "notes": ["Charges from +1 to −1 were calculated, in a supercell of 80 atoms whose images lie 9.9 Å apart. There, at one mean-value k-point, away from Γ, VASP relaxed eleven defect structures with PBEsol, and then, with r²SCAN, the best at each charge that the defect held. A relaxation stops, often at its first step in the second functional, once it is predicted to gain under 4 meV more in the first or 8 meV in the second, and that gain is counted. One that runs out of steps may have up to 50 meV left. The size correction (after Kumagai and Oba) uses a static permittivity of 8.8 to 9.6 by axis.", "Where La has a partly filled d or f shell, its levels are less sure, since its structures and spins come from semilocal functionals, and a hybrid too can misplace such a shell.", "Only the nearest neighbours are listed, so longer bonds may be left out.", "The remaining notes are on the crystal's structure and ground state.", "The gap in r²SCAN is typically 20 to 30% too narrow, by our tests."], "caution": "Some of these results are doubtful; see the notes after them.", "values": {"host_band_gap_eV": 5.92, "stable_charges": null, "transition_levels": [{"charges": "+1/0", "above_valence_band_eV": null, "below_conduction_band_eV": null}]}, "structure": {"cell": {"a": 9.833, "b": 3.915, "c": 6.041}, "sites": [["Sr", "4c", 0.1602, 0.25, 0.102], ["O", "4c", 0.3737, 0.25, 0.8706], ["O", "4c", 0.3939, 0.25, 0.3473], ["H", "4c", 0.4093, 0.25, 0.1885], ["H", "4c", 0.4717, 0.25, 0.8718]], "relaxed_in": "r²SCAN", "starting_structure": "a calculated one from the Materials Project"}, "ground_state": {"method": "r²SCAN", "program": "our DFT code", "energy_above_hull_meV_per_atom": 0, "magnetic_order": "none"}, "notes_on_the_results": {"notes": ["VASP then ran HSE06 on two of the defect's structures and on the perfect cell, with the atoms held. Those are the states that were stable in r²SCAN or might become so, with any other spin that lay lowest in PBEsol but that neither of the two could hold, and the hybrid hasn't tested any other charge. The valence-band top is the perfect cell's highest level, moved by r²SCAN's step from its k-point to the true top, and the gap of 5.9 eV is HSE06's by our DFT code.", "The study in r²SCAN has these doubts. At a charge of 0 the electron settles on La, whose empty 4f levels r²SCAN puts too low, so that charge's energy and levels aren't settled. The hybrid ran only on its structures, so a level beside a charge of 0 isn't settled here either.", "As the Fermi level rises through the gap, the defect's charge seems to go from +1 to 0. (+1/0) isn't settled: at a charge of 0, the study in r²SCAN, with self-interaction taken out, traps its electron, and the hybrid binds it less than that study does, and by under 0.6 eV if at all, on a structure from that study. It isn't known whether the defect can turn negative.", "Counting from the valence-band top, the study from r²SCAN's energies, in the same gap, has (+1/0) at 5.12 eV. That study's energy at a charge of 0 isn't plain r²SCAN's, whose self-interaction tends to spread a carrier. The trapped electron's energy is taken from its orbital, as calculated in the same structure without that carrier. Not all of that study's levels are settled.", "At a charge of +1, it has 7 O at 2.45 to 2.58 Å and 4 H at 2.55 to 2.89 Å, where Sr had 4 H at 2.50 to 2.86 Å and 7 O at 2.52 to 2.73 Å.", "With self-interaction taken out, the study in r²SCAN traps an electron 0.80 eV from the conduction-band bottom, at a charge of 0. Methods can differ by half an eV or more on such a carrier, even on one structure.", "These further numbers aren't settled. A state at a charge of 0 isn't counted, since a carrier is bound less than in r²SCAN with its self-interaction taken out. If it is counted, then by HSE06's own states, at +1 and 0, (+1/0) lies 0.75 eV inside the conduction band.", "No starting structure put a second electron into the first one's distortion, so a state with two may lie lower than any here, which would deepen its level or add one.", "HSE06 often makes so wide a gap too narrow, by a few tenths of an eV or, in the widest, by over 2 eV, so levels may lie further from one edge or both than is given, and one just inside the true gap may be missed.", "The remaining notes are on the crystal's structure and ground state.", "An estimate puts this formula's other structure higher. It rests on a stored DFT result in ABINIT's r²SCAN, shifted by a fit to the scale of our DFT code's r²SCAN. Only the shift depends on a structure that a learned potential relaxed."], "on_the_method": {"known_error": "Twenty donors' levels were 0.13 eV from measured ones on average, but the eight deeper than 0.1 eV were 0.3 off and the worst 1.2."}}, "run_times": {"this_property": ["Our DFT code, r²SCAN single point (20 atoms, 40 k-points): 6 s on 4 vCPUs (Intel Xeon).", "Our DFT code, HSE06 single point with band energies (20 atoms, 30 k-points, bands at 2 k-points): 36 s on 16 vCPUs (AMD EPYC).", "Our DFT code, r²SCAN single point with band energies (20 atoms, 96 k-points, bands at 4 k-points): 15 s on 4 vCPUs (Intel Xeon).", "Our DFT code, r²SCAN DFPT Γ-point phonons, permittivity and Born charges with their ground state (20 atoms, 40 k-points, further k-points of its own for the field's response): 32 s on 16 vCPUs (AMD EPYC).", "pydefect, finite-size charge corrections, 14 runs: 2 to 3 s each on 4 vCPUs (AMD EPYC), summing to 35 s.", "Its runs, timed or not, include those on the perfect crystal, and the semilocal search for the defect's structures."]}}